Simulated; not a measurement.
{"formula": "SmPtGe", "space_group": "Pmmn", "property": "plasma frequency and Fermi velocity", "method": {"name": "r²SCAN", "program": "Our DFT code and BoltzTraP2 26.3.1", "known_error": "In our tests on 28 metals, its plasma frequencies missed the measured ones by 13% in the median and were mostly too high, most of all in the magnets Fe and FeSn, at 1.7 and 2.6 times the measured."}, "notes": ["BoltzTraP2 interpolated the bands from 1350 irreducible k-points. The sums over the Fermi surface are at 300 K, without spin–orbit coupling. The plasma frequency is Drude's, unscreened. All electrons are taken to have one mean free path λ, which isn't calculated. Correlations that make electrons heavier are left out.", "The remaining notes are on the crystal's structure and ground state.", "Sm is calculated as trivalent, with its 4f electrons held in the core, so their moment and levels are left out. Its PAW file is pslibrary's, regenerated with an added f projector that was set by agreement with VASP.", "The ground state's values with spin–orbit coupling are our DFT code's without it, plus the changes that VASP finds in r²SCAN, since our DFT code can't add it with our PAW files that hold 4f electrons in the core."], "values": {"plasma_frequency_eV": 3.05, "rms_fermi_velocity_1e5_m_per_s": 4.87, "resistivity_times_mean_free_path_1e-16_ohm_m2": 27.3, "lowest_plasma_frequency_eV": 2.57, "highest_plasma_frequency_eV": 3.65, "resistivity_times_mean_free_path_along_best_axis_1e-16_ohm_m2": 19.5, "resistivity_times_mean_free_path_along_worst_axis_1e-16_ohm_m2": 44.0}, "structure": {"origin_choice": 2, "cell": {"a": 4.422, "b": 14.402, "c": 7.59}, "sites": [["Sm", "2a", 0.25, 0.25, 0.2032], ["Sm", "2b", 0.25, 0.75, 0.208], ["Sm", "4e", 0.25, 0.0026, 0.29], ["Pt", "4e", 0.25, 0.1411, 0.5783], ["Pt", "4e", 0.25, 0.5988, 0.9173], ["Ge", "4e", 0.25, 0.1005, 0.9094], ["Ge", "4e", 0.25, 0.6552, 0.5888]], "relaxed_in": "r²SCAN", "starting_structure": "a calculated one from the Materials Project"}, "ground_state": {"method": "r²SCAN", "program": "our DFT code", "energy_above_hull_meV_per_atom": 0, "magnetic_order_without_4f_moments": "none"}, "notes_on_the_results": {"notes": ["The plasma frequency is 3.65 eV along a, 2.83 along b and 2.57 along c, with a root mean square of 3.05. On their own k-mesh, these sums have 0.30 states per eV and atom at the Fermi level.", "The resistivity times λ is 19.5 × 10⁻¹⁶ Ω m² along a, 28.0 along b and 44.0 along c, with a harmonic mean of 27.3."]}, "run_times": {"this_property": ["Our DFT code, r²SCAN single point with band energies, 10 runs (24 atoms, 96 k-points): from 28 s (bands at 40 k-points) to 4.0 min (bands at 675 k-points) on 16 vCPUs (Intel Xeon), summing to 23 min.", "BoltzTraP2, band interpolation and Boltzmann transport, 5 runs (24 atoms, 10 bands): from 2 s (40 irreducible k-points) to 13 s (1,350 irreducible k-points) on 4 vCPUs (AMD EPYC), summing to 28 s.", "Together these used 6.1 vCPU-hours."]}}